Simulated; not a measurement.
{"formula": "Rb2ZrI4Br2", "space_group": "I4/mmm", "property": "relaxed structure and formation energy", "method": {"name": "r²SCAN+rVV10", "program": "our DFT code"}, "notes": ["A learned potential took the relaxation's first steps, and DFT finished it. No distortion of lower symmetry was looked for, except any that an order of spins or orbitals brings, so the crystal may be unstable against one.", "The values with spin–orbit coupling rest on a further run, with no atom moved. All the others leave it out. In our tests on six compounds, our DFT code and VASP differed by 0.01 eV per atom on average in the coupling's effect on the formation energy.", "The hull is built from a list of measured and predicted phases of these elements, in the same method. Most of those were relaxed by a learned potential and then loosely by DFT, which in a few left the potential's cell as it was.", "In our tests the cohesive energies of 22 transition metals missed by 0.4 eV per atom on average, and a compound carries its elements' errors in proportion.", "The gap of a halide in r²SCAN+rVV10 is typically 25 to 35% too narrow, by our tests.", "With spin–orbit coupling a gap in r²SCAN+rVV10 is usually too narrow, so it needn't be nearer the real one than the gap without."], "structure": {"cell": {"a": 8.174, "c": 10.544}, "sites": [["Rb", "4d", 0, 0.5, 0.25], ["Zr", "2a", 0, 0, 0], ["I", "8h", 0.249, 0.249, 0], ["Br", "4e", 0, 0, 0.246]], "relaxed_in": "r²SCAN+rVV10", "before_relaxation": {"source": "a calculated one, made by putting other elements into a structure from the Materials Project or the Crystallography Open Database and relaxing it with the learned potential PET-OMat", "space_group": "I4/mmm", "cell": {"a": 8.452, "c": 11.002}, "sites": [["Rb", "4d", 0, 0.5, 0.25], ["Zr", "2a", 0, 0, 0], ["I", "8h", 0.2426, 0.2426, 0], ["Br", "4e", 0, 0, 0.2372]]}}, "values": {"formation_energy_eV_per_atom": -1.548, "energy_above_hull_meV_per_atom": 8, "cohesive_energy_eV_per_atom": 3.37, "band_gap_eV": 2.04, "gap_is_direct": true, "least_direct_gap_eV": 2.04, "density_g_per_cm3": 4.38, "volume_Å3_per_atom": 39.14, "magnetic_order": "none", "formation_energy_with_spin_orbit_eV_per_atom": -1.537, "band_gap_with_spin_orbit_eV": 1.89, "least_direct_gap_with_spin_orbit_eV": 1.89, "dimensions_of_bonding": 3, "is_polar": false, "nearest_neighbours_Å": {"Zr–Br": 2.59, "Zr–I": 2.88, "Rb–I": 3.91}, "neighbours": {"Rb": "8 I at 3.91 Å and 4 Br at 4.09 Å [RbI₈Br₄ cuboctahedron]", "Zr": "2 Br at 2.59 Å (180° apart) and 4 I at 2.88 Å [ZrBr₂I₄ octahedron]", "I": "1 Zr at 2.88 Å and 4 Rb at 3.91 Å", "Br": "1 Zr at 2.59 Å and 4 Rb at 4.09 Å"}, "lowest_mixture_of_other_formulas": [{"formula": "Rb2ZrI6", "space_group": "P2_1/c", "share_of_atoms": 0.667, "formation_energy_eV_per_atom": -1.404, "structure_is_by_analogy": true}, {"formula": "Rb2ZrBr6", "space_group": "Fm-3m", "share_of_atoms": 0.333, "formation_energy_eV_per_atom": -1.861, "structure_is_by_analogy": true}], "energy_above_that_mixture_meV_per_atom": 8}, "notes_on_the_results": {"notes": ["The formation energy is relative to bcc Rb, ω-Zr (lower in r²SCAN+rVV10 than its usual form), solid I₂ and solid Br₂.", "Another structure of this formula, one from Alexandria in space group C2/m, lies 6 meV per atom below the crystal. That structure has a formation energy of −1.555 eV per atom and 38.7 Å³ per atom, and is listed with 9 atoms in its primitive cell. On its own mesh of k-points, that structure's gap is 2.1 eV in r²SCAN+rVV10.", "No moments survive from a start with parallel spins.", "The band gap is direct, at Γ. The conduction bands are as low at the zone-boundary point k = (0, 0, 1), to within 0.01 eV. Here k is in the reciprocal axes of the conventional cell."], "on_the_method": {"known_error": "On compounds with a large volume per atom in our tests, it missed measured formation enthalpies by 0.06 eV per atom and volumes by 1.7% on average. Its competing phases and elements may have used any of our builds. Put on one zero, their energies agreed within 0.13 meV per atom in nine of ten, but about one magnetic run in fifty ended in another state."}}, "run_times": {"relaxation_and_ground_state": ["The learned potential PET-MAD, first guess at the structure, which DFT may not use (9 atoms): 8 s on 4 vCPUs (AMD EPYC).", "Our DFT code, r²SCAN+rVV10 single point, 2 runs (9 atoms): 6 s (16 k-points) and 10 s (3×3×3 k-mesh, spin-polarised) on 4 vCPUs (AMD EPYC).", "Our DFT code, r²SCAN+rVV10 relaxation (9 atoms, 3×3×3 k-mesh, 7 steps): 16 s on 4 vCPUs (AMD EPYC).", "Our DFT code, r²SCAN+rVV10 relaxation (9 atoms, 5×5×5 k-mesh, 2 steps): 6 s on 16 vCPUs (AMD EPYC).", "Our DFT code, r²SCAN+rVV10 single point with band energies, 2 runs (9 atoms, 3×3×3 k-mesh): 10 s (bands at 13 k-points) and 13 s (bands at 30 k-points) on 4 vCPUs (AMD EPYC).", "Our DFT code, r²SCAN+rVV10+SOC single point with band energies, 2 runs (9 atoms, 16 k-points): 9 s (with a search for the band edges over many further k-points) and 10 s (bands at 8 k-points) on 16 vCPUs (AMD EPYC).", "Together these used 11 vCPU-minutes."]}}